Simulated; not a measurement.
{"formula": "Ag3ScF7", "space_group": "Cm", "property": "plasma frequency and Fermi velocity", "method": {"name": "r²SCAN", "program": "The DFT code and BoltzTraP2 26.3.1", "known_error": "In our tests on 28 metals, its plasma frequencies missed the measured ones by 13% in the median and were mostly too high, most of all in the magnets Fe and FeSn, at 1.7 and 2.6 times the measured."}, "notes": ["BoltzTraP2 interpolated the bands from 999 irreducible k-points. The sums over the Fermi surface are at 300 K, without spin–orbit coupling. The plasma frequency is Drude's, unscreened. All electrons are taken to have one mean free path λ, which isn't calculated. Correlations that make electrons heavier are left out.", "These are the figures of the magnetic order that is given, and can change much with that order.", "The remaining notes are on the crystal's structure and ground state.", "Without a U, r²SCAN can turn an insulating oxide or halide with moments into a metal.", "r²SCAN can give a metal moments that are too large, or that the real one lacks, and can choose the wrong order."], "caution": "The crystal's structure or ground state is in some doubt; see the notes after the results.", "structure": {"cell": {"a": 7.903, "b": 7.439, "c": 6.262, "beta": 122.88}, "sites": [["Ag", "2a", 0, 0, 0], ["Ag", "4b", 0.0077, 0.2651, 0.4814], ["Sc", "2a", 0.4548, 0, 0.9494], ["F", "2a", 0.1339, 0, 0.6947], ["F", "2a", 0.338, 0, 0.1931], ["F", "2a", 0.6752, 0, 0.8739], ["F", "4b", 0.1223, 0.3058, 0.2192], ["F", "4b", 0.3821, 0.2293, 0.7287]], "relaxed_in": "r²SCAN", "starting_structure": "a calculated one from the Alexandria database"}, "values": {"plasma_frequency_eV": 0.44, "rms_fermi_velocity_1e5_m_per_s": 0.49, "resistivity_times_mean_free_path_1e-16_ohm_m2": 137, "lowest_plasma_frequency_eV": 0.25, "highest_plasma_frequency_eV": 0.53, "resistivity_times_mean_free_path_along_best_axis_1e-16_ohm_m2": 101, "resistivity_times_mean_free_path_along_worst_axis_1e-16_ohm_m2": 310, "spin_polarisation_of_current_percent": -100}, "ground_state": {"method": "r²SCAN", "program": "dft", "energy_above_hull_meV_per_atom": 43, "magnetic_order": "ferromagnetic", "kind_of_order_is_decided_in_this_method": false}, "notes_on_the_results": {"notes": ["The plasma frequency is 0.53 eV along b, 0.49 at 6° from a and 0.25 at 6° from the normal to the ab plane, with a root mean square of 0.44.", "The resistivity times λ is 101 × 10⁻¹⁶ Ω m² along b, 114 at 6° from a and 310 at 6° from the normal to the ab plane, with a harmonic mean of 137.", "The mean plasma frequency is 0.00 eV for the majority spin and 0.44 eV for the minority spin, which add in squares. In these sums the two spins have 0.00 and 0.44 states per eV and atom. With one relaxation time, the current's spin polarisation is 100%, in favour of the minority spin.", "The remaining notes are on the crystal's structure and ground state.", "Started from a learned potential's guess instead, DFT relaxes the crystal into another form, with space group Cm and 13.94 Å³ per atom, which is 4 meV per atom lower.", "The magnetic order is undecided, since the lowest states are too close to rank with confidence.", "The ground state's Fermi level lies about 0.1 eV below a gap of about 2.4 eV, with 1 hole between them for every 11 atoms."]}, "run_times": {"this_property": ["r²SCAN single point with band energies, 6 runs (11 atoms, 600 k-points, spin-polarised): from 37 s (bands at 144 k-points) to 69 s (bands at 499 k-points) on 16 vCPUs (AMD EPYC), summing to 5.8 min.", "BoltzTraP2, band interpolation and Boltzmann transport, 3 runs (11 atoms, 5 bands): from 5 s (144 irreducible k-points) to 7 s (999 irreducible k-points) on 4 vCPUs (AMD EPYC), summing to 17 s.", "Together these used 94 vCPU-minutes."]}}